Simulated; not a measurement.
{"title": "Cr dissolved in NbSi₂", "series": ["Cr in silicides, between the sites", "Cr in silicides, on a metal's site", "Cr in silicides, on a non-metal's site", "Guests in NbSi₂, between the sites", "Guests in NbSi₂, on the Nb site", "Guests in NbSi₂, on the Si site"], "method": "Plane-wave PAW DFT in our DFT code, in a neutral periodic cell of the ideal crystal, of fixed size, at 0 K, with no zero-point energy or spin–orbit coupling. The learned potential PET-OMat-S 1.0 proposed starting structures, and gives none of the values. r²SCAN relaxed them with quicker settings: a 2×2×2 k-mesh, a smearing of 0.2 eV, coarser grids, larger cores for a host's late metals, and plane waves that fade out around 390 eV. r²SCAN's energies are single points at those structures, on a 5×5×5 mesh (interpolated from a coarser one) with that cutoff at 510 eV and a search for lower electronic and magnetic states, and are extrapolated from a smearing of 0.1 eV to none. PBEsol, RPBE and optB86b-vdW gave single points on the coarse mesh, with spin only where r²SCAN has moments and with those structures stretched to each one's own lattice, and take r²SCAN's correction for the mesh.", "definitions": "A solution energy is that of putting one guest atom in the crystal, and is positive where that costs energy. The guest comes from body-centred cubic Cr, begun antiferromagnetic, whose atoms' moments, in μB, are 2.5 in r²SCAN, 0.0 in PBEsol, 1.4 in RPBE and 0.8 in optB86b-vdW. A removed host atom goes to a reservoir at either of two limits. Each is where the host meets that pure element (body-centred cubic Nb; diamond-cubic Si) or, if that comes first, where the other element's vacancies cost nothing. Each method has its own limits, which are named as in r²SCAN. These are outer bounds, which ignore antisites, the host's other compounds and any that the guest would form. A relaxation volume is by how much the defect would swell the crystal at a fixed shape (which the bulk modulus also assumes), from the cell's pressure. The strain energy is roughly what that swelling would take off the solution energy, and hasn't been taken off. A route's highest saddle includes the making of any vacancy, and so is its activation energy in equilibrium, along its easiest direction. Routes and sites that aren't listed aren't compared, and may be lower.", "known_errors": "These solution energies haven't been checked against measurements. Interstitials' barriers in compounds haven't been checked against measurements. In compounds, activation energies were on average 51% off the measured ones, and 9 of 10 were too high. That misses our mark for the values. In tests, a final mesh 1.6 times as dense moved 9 solution energies by 0.03 eV on average (0.9% of their size, and 0.06 eV at most). Cells of twice the size moved 15 solution energies by 0.05 eV on average (1.4% of their size, and 0.19 eV at most). VASP in our DFT code's place moved 9 solution energies by 0.01 eV on average (0.3% of their size, and 0.03 eV at most).", "doubts": ["Some of these results are doubtful; see the notes after them."], "host": {"name": "NbSi₂", "structure": "CrSi₂ type", "space_group": "P6_222 (180)", "r²SCAN lattice constants, Å": [4.795, 4.795, 6.582], "r²SCAN bulk modulus, GPa": 185, "supercell": "162 sites, at least 13.16 Å from their images", "formation energy, eV per atom": {"r²SCAN": -0.53, "PBEsol": -0.66, "RPBE": -0.53, "optB86b-vdW": -0.53}, "r²SCAN mean Bader charges, e": {"Nb": 0.9, "Si": -0.45}, "r²SCAN chemical potentials, in eV from the pure elements'": {"Nb-rich": {"Nb": 0.0, "Si": -0.8}, "Si-rich": {"Nb": -1.6, "Si": 0.0}}}, "sites": {"on the Nb site": {"solution energy, eV": {"against pure Nb": {"r²SCAN": 1.58, "PBEsol": 1.29, "RPBE": 1.27, "optB86b-vdW": 1.31}, "Nb-rich": {"r²SCAN": 1.58, "PBEsol": 1.29, "RPBE": 1.27, "optB86b-vdW": 1.31}, "Si-rich": {"r²SCAN": -0.02, "PBEsol": -0.69, "RPBE": -0.31, "optB86b-vdW": -0.28}}, "agreement": "r²SCAN, PBEsol, RPBE and optB86b-vdW put its value against pure Nb from 1.27 to 1.58 eV, a spread of 20% of r²SCAN's value.", "in r²SCAN": {"guest's nearest atoms' distances, Å": {"Si": [2.55, 2.55, 2.55, 2.55, 2.68, 2.68, 2.68, 2.68, 2.84, 2.84], "Nb": [3.25, 3.25, 3.25, 3.25]}, "guest's Bader charge, e": 0.61, "guest's Bader volume, Å³": 11.1, "guest's moment, μB": 1.64, "relaxation volume, Å³": -6.3, "guest's moment in the other methods, μB": {"PBEsol": 0.0, "RPBE": 0.65, "optB86b-vdW": 0.0}, "those distances in the perfect crystal, Å": {"Si": [2.61, 2.61, 2.61, 2.61, 2.74, 2.74, 2.74, 2.74, 2.84, 2.84], "Nb": [3.25, 3.25, 3.25, 3.25]}, "guest's distance from the site, Å": 0.0, "largest move of a host atom, Å": 0.07, "strain energy of the fixed cell, eV": 0.01, "atoms around the guest (x y z from it, Å)": "Si 1.20 0.64 2.15; Si -1.20 -0.64 2.15; Si -1.20 0.64 -2.16; Si 1.20 -0.64 -2.16; Si -2.35 1.30 0.01; Si 2.35 -1.30 0.01; Si -2.35 -1.30 -0.01; Si 2.35 1.30 -0.01; Si 0.00 2.84 0.00; Si 0.00 -2.84 0.00; Nb -1.20 2.08 2.19; Nb -1.20 -2.08 -2.20; Nb 1.20 -2.08 2.19; Nb 1.20 2.08 -2.20"}}, "on the Si site": {"solution energy, eV": {"against pure Si": {"r²SCAN": 1.86, "PBEsol": 2.33, "RPBE": 1.86, "optB86b-vdW": 2.04}, "Nb-rich": {"r²SCAN": 1.05, "PBEsol": 1.34, "RPBE": 1.07, "optB86b-vdW": 1.24}, "Si-rich": {"r²SCAN": 1.86, "PBEsol": 2.33, "RPBE": 1.86, "optB86b-vdW": 2.04}}, "agreement": "r²SCAN, PBEsol, RPBE and optB86b-vdW put its value against pure Si from 1.86 to 2.33 eV, a spread of 25% of r²SCAN's value.", "in r²SCAN": {"guest's nearest atoms' distances, Å": {"Si": [2.55, 2.55, 2.64, 2.73, 2.73, 3.15, 3.15, 3.27, 3.27], "Nb": [2.69, 2.69, 2.79, 2.79, 2.87]}, "guest's Bader charge, e": 0.49, "guest's Bader volume, Å³": 11.5, "guest's moment, μB": 2.92, "relaxation volume, Å³": 3.9, "those distances in the perfect crystal, Å": {"Si": [2.56, 2.56, 2.63, 2.84, 2.84, 3.16, 3.16], "Nb": [2.61, 2.61, 2.74, 2.74, 2.84]}, "guest's distance from the site, Å": 0.03, "largest move of a host atom, Å": 0.09, "strain energy of the fixed cell, eV": 0.0, "atoms around the guest (x y z from it, Å)": "Si -1.16 0.64 2.18; Si -0.02 -1.32 -2.18; Si -2.28 -1.32 0.00; Nb 1.25 -0.69 2.28; Nb 0.03 1.43 -2.28; Si 0.09 2.73 0.00; Si 2.41 -1.29 -0.01; Nb -2.40 1.41 0.01; Nb 0.02 -2.79 -0.01; Nb 2.48 1.43 0.00; Si -1.15 -1.96 2.17; Si -2.28 -0.02 -2.17; Si 1.22 2.11 2.18; Si 2.44 0.00 -2.18"}}, "added, as an interstitial": {"solution energy, eV": {"r²SCAN": 2.96, "PBEsol": 2.81, "RPBE": 2.67, "optB86b-vdW": 2.62}, "agreement": "r²SCAN, PBEsol, RPBE and optB86b-vdW put it from 2.62 to 2.96 eV, a spread of 11% of r²SCAN's value.", "in r²SCAN": {"form": "The guest lies off the sites, 1.74 Å from the nearest.", "guest's nearest atoms' distances, Å": {"Si": [2.15, 2.15, 2.19, 2.19], "Nb": [2.53, 2.53, 2.79, 2.79]}, "guest's Bader charge, e": -0.5, "guest's Bader volume, Å³": 11.8, "guest's moment, μB": 0.0, "relaxation volume, Å³": 16.4, "atoms around the guest (x y z from it, Å)": "Si 1.61 0.54 -1.32; Si -1.61 0.54 1.33; Si -1.48 -0.99 -1.28; Si 1.48 -0.99 1.28; Nb -1.26 1.92 -1.06; Nb 1.26 1.92 1.06; Nb 1.24 -2.25 -1.08; Nb -1.24 -2.25 1.08; Nb 0.01 -0.16 -3.26; Nb -0.01 -0.16 3.26", "strain energy of the fixed cell, eV": 0.07}}}, "compared": {"Nb-rich": {"lowest of these sites": {"r²SCAN": "Si site", "PBEsol": "Nb site", "RPBE": "Si site", "optB86b-vdW": "Si site"}, "each route's highest saddle over the guest on its lowest site, eV": {"as an interstitial": {"r²SCAN": 3.67, "PBEsol": 3.2, "RPBE": 3.23, "optB86b-vdW": 3.02}, "by Nb vacancies": {"r²SCAN": 9.24, "PBEsol": 8.57, "RPBE": 8.25, "optB86b-vdW": 8.21}}, "lowest of these routes": {"r²SCAN": "as an interstitial", "PBEsol": "as an interstitial", "RPBE": "as an interstitial", "optB86b-vdW": "as an interstitial"}}, "Si-rich": {"lowest of these sites": {"r²SCAN": "Nb site", "PBEsol": "Nb site", "RPBE": "Nb site", "optB86b-vdW": "Nb site"}, "each route's highest saddle over the guest on its lowest site, eV": {"as an interstitial": {"r²SCAN": 4.75, "PBEsol": 5.17, "RPBE": 4.61, "optB86b-vdW": 4.55}, "by Nb vacancies": {"r²SCAN": 7.11, "PBEsol": 6.59, "RPBE": 6.46, "optB86b-vdW": 6.54}}, "lowest of these routes": {"r²SCAN": "as an interstitial", "PBEsol": "as an interstitial", "RPBE": "as an interstitial", "optB86b-vdW": "as an interstitial"}}}, "notes_on_the_results": {"doubts": ["The route by Nb vacancies has doubts, which its own record lists."]}, "run_times": ["r²SCAN relaxation of the perfect supercell, in our DFT code (162 atoms): 75 s on 16 vCPUs (AMD EPYC).", "r²SCAN single points at the full cutoff, on the fine mesh with a search for lower electronic states, and on the coarse mesh, in our DFT code, 6 runs (162 to 163 atoms): 33 to 59 s each on one H100.", "single points in PBEsol, RPBE, optB86b-vdW, in our DFT code, 4 runs (162 to 163 atoms): 11 to 75 s each on one H100.", "relaxations of a reference crystal or molecule in each functional, in our DFT code, 8 runs (1 to 9 atoms): 6 to 70 s each on 8 vCPUs (AMD EPYC, AMD EPYC 9755).", "a search for single sites' forms with the learned potential PET-OMat-S 1.0, which only proposes structures, 2 runs (162 atoms): 70 to 90 s each on 4 vCPUs (AMD EPYC).", "r²SCAN relaxations of one site, in our DFT code, 2 runs (162 atoms): 671 to 700 s each on 8 vCPUs (AMD EPYC 9755).", "a search for forms and paths with the learned potential PET-OMat-S 1.0, which only proposes structures (163 atoms): 919 s on 8 vCPUs (AMD EPYC).", "a stretch of the search for the lowest path, which is many r²SCAN relaxations and elastic bands, in our DFT code (163 atoms): 1,044 s on one H100."]}